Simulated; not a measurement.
{"formula": "Ti6InGa", "space_group": "Pm-3", "property": "Bader charges", "method": {"name": "r²SCAN, with Bader's analysis of the density", "program": "our DFT code", "known_error": "In our tests on over 100 crystals, our DFT code's and VASP's mean charges of an element differed by 0.01 e in the median, and by about 0.3 e at most, in perchlorates, where our DFT code's match a calculation with all the electrons."}, "notes": ["A Bader charge is not an oxidation state: in a salt it's usually smaller, and in an alloy it also counts how the atoms share the space.", "Our own script averages the atoms' charges, and gives any maximum of the density on a bond between two like atoms of a non-metal or metalloid to those atoms.", "Electrons between the atoms, as in an electride, count as an atom's unless the density has a maximum there.", "The remaining notes are on the crystal's structure and ground state.", "r²SCAN can give a metal moments that are too large, or that the real one lacks, and can choose the wrong order."], "structure": {"cell": {"a": 5.158}, "sites": [["Ti", "6f", 0.2546, 0, 0.5], ["In", "1a", 0, 0, 0], ["Ga", "1b", 0.5, 0.5, 0.5]], "relaxed_in": "r²SCAN", "starting_structure": "a calculated one from the Open Quantum Materials Database"}, "values": {"mean_charges_e": {"Ti": 0.58, "In": -1.75, "Ga": -1.75}, "mean_basin_volumes_Å3": {"Ti": 14.4, "In": 26.6, "Ga": 24.2}}, "ground_state": {"method": "r²SCAN", "program": "our DFT code", "energy_above_hull_meV_per_atom": 28, "magnetic_order": "antiferromagnetic"}, "run_times": {"this_property": ["Our DFT code, r²SCAN single point with Bader charges (16 atoms, 432 k-points, spin-polarised): 69 s on 16 vCPUs (AMD EPYC)."]}}